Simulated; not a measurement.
{"film": "hydrogenated amorphous silicon carbonitride (SiCN:H) with 21% H", "guest": "V", "charge": "0", "method": "Plane-wave PAW DFT in our DFT code, at Γ, in fixed periodic cells with one added atom of the guest. Many starts were proposed by a learned potential, and r²SCAN found every structure here, with a cutoff of 330 eV, coarse grids and a held total spin. Energies are single points at those structures, with a free spin and the program's search for lower electronic states, in r²SCAN, r²SCAN+rVV10 and PBEsol at 570 eV, and in HSE06 and DD-PBE0 at 510 eV. (The cutoffs are smooth, and the program's warnings quote their upper ends, 10% higher.) Another method may prefer another site, spin or path than r²SCAN's. DD-PBE0 is PBE0 with 1/ε∞ of exact exchange, here 0.23. A full shell with a wide gap was tested for a magnetic state only in r²SCAN. There is no spin–orbit coupling, and no thermal or zero-point term. A cell's highest filled and lowest empty Kohn–Sham levels are given where they lie at the guest, shifted for its images, which can put them outside the gap.", "cells": "The film is modelled by 5 periodic cells, with no surface, which were chosen from 12 for a low energy and a wide gap. Each was built from chosen groups, with no dangling bond, by Wooten, Winer and Weaire's bond switching on our own rough springs, at a chosen 2.35 g/cm³, so its chemistry is assumed, and a deposited film has more defects. The learned potential PET-MAD-S 1.6 then relaxed each, with or without a brief anneal, and kept whichever of 60 or more local disturbances lowered it, and r²SCAN+rVV10 relaxed it to zero stress. This record uses 2 of them. Once relaxed, the first has one twofold N.", "check_against_measurements": "This film and charge haven't been checked. In the method's main check, which it missed, singly charged ions' barriers in SiO₂ and As₂Se₃ were about a quarter too low. Six looser comparisons were from 56% too low to 31% too high, and four disputed or doubtful measurements were missed by factors of 2 to 9.", "known_errors": "Cells' barriers scatter by a median 21% of their mean. A missed chain leaves a barrier too high, and a missed site too low. Searched twice as hard from another seed, 11 barriers under 2.8 eV moved by a mean of 7% (37% at worst). Higher ones are usually too high: 11 moved by a mean of 12% (39% at worst), mostly downwards. The RPA, at r²SCAN's structures, differed from 113 full shells' barriers by a mean of 4%, and VASP's r²SCAN from 14 barriers by 1%. In cells four times as large, 9 barriers at charge +1 moved by a mean of 1.4%, and 3 other saddles weren't found again. Real films have rarer and deeper traps, and other defects, than a few small cells do.", "film_alone": {"atoms_in_a_cell": {"Si": 46, "N": 32, "C": 26, "H": 28}, "density_g_per_cm3": 2.51, "r²SCAN_permittivity_at_Γ_as_a_median_of_three_cells": {"static": 7.48, "optical": 4.29}, "gap_at_Γ_eV": {"r²SCAN": 3.16, "r²SCAN+rVV10": 3.14, "PBEsol": 2.68, "HSE06": 3.91, "DD-PBE0": 4.5}, "flaws_summed_over_these_cells": {"N with 2 bonds": 1, "C with 5 bonds": 1, "Si with 5 bonds": 1, "N with 4 bonds": 1}}, "definitions": "A cell's barrier is the highest top on the lowest chain of hops found that takes the guest from its lowest site to a site at least 10 Å away, and counts from the lowest site. The search, in r²SCAN, pulled the guest from the low sites in many directions, ran elastic bands between some of them, converged the saddles that mattered, and relaxed to both sides of each. The other methods were run only at the first site and r²SCAN's one or two highest tops, so they can miss their own highest. It's that atom's own barrier, with no field and no other defect. The charge is the whole cell's, and the barrier has no correction for its images. The film's strain energy is that of its atoms as they stand, with the guest taken away, over the untouched film. Its lasting change compares the last site with the first, each emptied and relaxed. Two of the film's atoms count as bonded up to 0.33 Å over their covalent radii's sum, unless both are Si, Ge, B or P and they share two or more N, O or C neighbours. A bond is listed as broken or made only if their distance also changes by over 0.5 Å, and a metal's contacts with metals, Si or Ge aren't listed.", "this_charge's_mean_energy_over_the_stablest_at_mid-gap_eV": {"r²SCAN": 0.0, "HSE06": 0.0}, "mean_barrier_eV": {"r²SCAN": 3.39, "r²SCAN+rVV10": 3.4, "PBEsol": 3.45, "HSE06": 3.45, "DD-PBE0": 3.45}, "methods_spread_percent_of_r²SCAN's": 2, "methods_agree_on_the_cells'_order": false, "rates": {"about": "log₁₀ of the rate a second of such a move, from each method's mean barrier, with an assumed prefactor of 10¹³ a second, no field, and the film and the charge unchanged. An error of 0.2 eV is 1.5 powers of ten at 400 °C.", "100 °C": {"r²SCAN": -32.8, "r²SCAN+rVV10": -32.9, "PBEsol": -33.6, "HSE06": -33.6, "DD-PBE0": -33.6, "r²SCAN's_slowest_and_fastest_cells": [-34.6, -31.1]}, "400 °C": {"r²SCAN": -12.4, "r²SCAN+rVV10": -12.5, "PBEsol": -12.8, "HSE06": -12.8, "DD-PBE0": -12.8, "r²SCAN's_slowest_and_fastest_cells": [-13.4, -11.4]}}, "by_cell": {"cell 1": {"search": "5 paths that a learned potential proposed, 343 pulls (109 of them drawing together atoms of the film that had lost a bond) and 8 bands met 166 sites and 33 converged saddles, in 13,517 force calls, of which the last 7,408 gained little or nothing.", "barrier_eV": {"r²SCAN": 3.53, "r²SCAN+rVV10": 3.56, "PBEsol": 3.14, "HSE06": 3.67, "DD-PBE0": 3.65}, "r²SCAN": {"lowest_site": {"film's_bonds_changed": {"broken": {"Si–N": 4, "Si–H": 1, "Si–C": 1}, "made": {"Si–N": 2, "Si–H": 1, "Si–C": 1}}, "neighbours_Å": "N 2.01, N 2.01, N 2.26, N 2.41", "guest's_Bader_charge_e": 1.38, "cell's_moment_μB": 3.0, "guest's_Hirshfeld_moment_μB": 2.66, "highest_filled_level": {"over_the_film's_valence_edge_eV": 1.7, "share_on_the_guest": 0.78}, "film's_strain_energy_eV": 2.7, "atoms_within_3.6_Å_of_the_guest_xyz": "N -1.48 0.63 -1.20; N 0.82 1.84 -0.01; N -1.16 0.16 1.93; N 1.00 0.51 -2.13; H -1.23 -0.81 2.25; Si 1.96 1.51 -1.19; Si -0.61 0.67 -2.67; Si 0.11 0.88 3.06; N 3.08 0.27 -0.80; Si -2.40 1.98 -0.88; N 1.82 -2.23 1.53; Si 1.58 2.60 1.21; H 1.15 -2.96 1.28; H 1.36 -2.71 -1.62; Si -2.92 0.79 1.81; H -2.27 -2.59 -0.95"}, "highest_top": {"distance_from_the_lowest_site_Å": 6.3, "film's_bonds_changed_since_then": {"broken": {"Si–N": 2}, "made": {"Si–N": 1}}, "neighbours_Å": "H 1.78, H 1.85, N 1.93, N 2.25, Si 3.11", "guest's_Bader_charge_e": 1.28, "cell's_moment_μB": 3.0, "guest's_Hirshfeld_moment_μB": 2.32, "highest_filled_level": {"over_the_film's_valence_edge_eV": 0.66, "share_on_the_guest": 0.54}, "lowest_empty_level": {"over_the_film's_valence_edge_eV": 2.02, "share_on_the_guest": 0.51}, "film's_strain_energy_eV": 2.64, "atoms_within_3.6_Å_of_the_guest_xyz": "H 1.31 -0.80 -0.90; H -1.54 0.58 -0.84; N -0.19 -1.25 1.45; C -1.00 0.86 -1.78; N 1.86 0.52 1.14; Si 2.34 0.24 -0.48; Si 0.86 -0.22 2.36; Si -1.89 -1.56 1.31; Si 0.42 2.18 -1.68; N -2.57 -1.44 -0.32; C -0.17 1.25 2.72; Si -0.32 2.71 1.49; Si -0.91 -0.71 -2.91; N 0.49 -1.69 -2.62; C 2.33 1.65 -1.66; C -0.23 3.30 -0.36; N -2.60 -0.26 2.23; H 2.83 -1.83 0.85; H 0.50 -3.19 1.58"}, "hops": [{"top_eV": 2.18, "neighbours_at_the_top_Å": "N 2.00, H 2.23, N 2.25, H 2.26, C 2.78", "next_site_eV": 0.78, "neighbours_there_Å": "N 2.00, N 2.17, N 2.21, C 2.28, N 2.44, Si 2.69, N 2.82", "guest_moves_Å": 3.4, "film's_largest_move_Å": 1.7, "lesser_sites_passed": 3}, {"top_eV": 2.22, "neighbours_at_the_top_Å": "N 1.84, N 1.95, C 2.31, Si 2.58, N 2.65, N 2.66, N 2.73", "next_site_eV": 0.25, "neighbours_there_Å": "N 1.89, N 1.95, N 2.04, N 2.18, N 2.34", "guest_moves_Å": 2.8, "film's_largest_move_Å": 2.1, "lesser_sites_passed": 2}, {"top_eV": 3.53, "neighbours_at_the_top_Å": "H 1.78, H 1.85, N 1.93, N 2.25, Si 3.11", "next_site_eV": 1.6, "neighbours_there_Å": "H 1.76, H 1.97, N 1.97, N 2.18, N 2.33, Si 2.49, C 2.73", "guest_moves_Å": 4.4, "film's_largest_move_Å": 1.4, "lesser_sites_passed": 1}, {"top_eV": 2.36, "neighbours_at_the_top_Å": "H 1.81, N 1.96, H 2.00, N 2.17, N 2.49, C 2.88", "next_site_eV": 0.41, "neighbours_there_Å": "H 1.79, H 2.04, N 2.08, N 2.22, N 2.23", "guest_moves_Å": 0.9, "film's_largest_move_Å": 1.2, "lesser_sites_passed": 3}, {"top_eV": 2.3, "neighbours_at_the_top_Å": "N 1.88, H 2.09, H 2.12, C 2.29, Si 2.48", "next_site_eV": 1.47, "neighbours_there_Å": "N 2.00, H 2.15, N 2.20, C 2.27, Si 2.51, N 2.70", "guest_moves_Å": 4.1, "film's_largest_move_Å": 1.5, "lesser_sites_passed": 5}, {"top_eV": 3.23, "neighbours_at_the_top_Å": "N 2.10, N 2.25, H 2.31, H 2.44", "next_site_eV": 0.5, "neighbours_there_Å": "N 2.04, N 2.05, H 2.11, N 2.34", "guest_moves_Å": 6.1, "film's_largest_move_Å": 1.6, "lesser_sites_passed": 2}], "film's_bonds_changed_at_the_end": "none", "lasting_change_in_the_film_eV": 0.0}}, "cell 2": {"search": "11 paths that a learned potential proposed, 753 pulls (80 of them drawing together atoms of the film that had lost a bond) and 27 bands met 259 sites and 86 converged saddles, in 31,776 force calls, of which the last 6,488 gained little or nothing.", "barrier_eV": {"r²SCAN": 3.26, "r²SCAN+rVV10": 3.24, "PBEsol": 3.75, "HSE06": 3.23, "DD-PBE0": 3.25}, "r²SCAN": {"lowest_site": {"film's_bonds_changed": {"broken": {"Si–N": 2, "Si–C": 1}}, "neighbours_Å": "H 1.96, N 2.11, N 2.12, Si 2.37, C 2.44, Si 2.51", "guest's_Bader_charge_e": 1.16, "cell's_moment_μB": 3.0, "guest's_Hirshfeld_moment_μB": 2.31, "highest_filled_level": {"over_the_film's_valence_edge_eV": 0.98, "share_on_the_guest": 0.7}, "lowest_empty_level": {"over_the_film's_valence_edge_eV": 2.37, "share_on_the_guest": 0.29}, "film's_strain_energy_eV": 2.18, "atoms_within_3.6_Å_of_the_guest_xyz": "H -0.62 1.78 -0.53; N -1.14 -0.37 -1.73; N 0.21 -2.11 0.11; Si -1.06 -0.47 2.07; C 1.87 -0.32 1.53; Si -0.84 1.28 -1.98; Si 2.49 0.24 -0.02; N 2.32 -0.99 -1.21; Si 1.07 -1.99 1.68; N 0.88 1.21 -2.51; Si 1.40 -2.50 -1.12; Si -1.53 -2.70 0.30; Si 1.54 -0.46 -2.69; N -2.40 -1.56 1.33; H -1.85 2.20 1.43; H -2.93 1.60 0.19; Si -1.17 -1.93 -2.49; H 0.41 1.33 3.07; C -0.15 -1.89 2.96"}, "highest_top": {"distance_from_the_lowest_site_Å": 4.2, "film's_bonds_changed_since_then": "none", "neighbours_Å": "H 1.94, N 2.08, H 2.25, H 2.36", "guest's_Bader_charge_e": 0.9, "cell's_moment_μB": 3.0, "guest's_Hirshfeld_moment_μB": 3.42, "highest_filled_level": {"over_the_film's_valence_edge_eV": 1.74, "share_on_the_guest": 0.74}, "film's_strain_energy_eV": 1.66, "atoms_within_3.6_Å_of_the_guest_xyz": "H -0.31 1.54 1.13; N 2.07 0.22 -0.16; H -1.25 1.82 -0.43; H 0.43 -2.26 0.51; C -1.05 2.20 0.60; Si 2.45 -1.39 -0.60; H -2.56 0.24 1.39; C 1.50 -2.54 0.64; H 1.77 -1.77 -1.86; C 0.37 1.15 -2.95; Si 2.64 1.79 0.18; N 1.39 2.94 -0.49; H 0.71 2.30 2.36; Si -2.45 1.69 1.75; Si -1.11 -0.01 -3.34"}, "hops": [{"top_eV": 1.05, "neighbours_at_the_top_Å": "H 1.98, N 2.14, N 2.20, N 2.34, Si 2.41", "next_site_eV": 0.86, "neighbours_there_Å": "H 1.94, N 2.16, N 2.19, N 2.28, Si 2.46", "guest_moves_Å": 1.2, "film's_largest_move_Å": 0.9, "lesser_sites_passed": 1}, {"top_eV": 3.26, "neighbours_at_the_top_Å": "H 1.94, N 2.08, H 2.25, H 2.36", "next_site_eV": 1.92, "neighbours_there_Å": "H 1.82, N 2.07, C 2.11, N 2.31, Si 2.62", "guest_moves_Å": 4.4, "film's_largest_move_Å": 0.9, "lesser_sites_passed": 2}, {"top_eV": 3.23, "neighbours_at_the_top_Å": "H 1.76, N 2.25, H 2.25, C 2.61", "next_site_eV": 2.66, "neighbours_there_Å": "H 1.88, H 2.12, N 2.21, N 2.22, Si 2.79", "guest_moves_Å": 2.2, "film's_largest_move_Å": 1.0, "lesser_sites_passed": 1}, {"top_eV": 3.22, "neighbours_at_the_top_Å": "H 2.06, N 2.18, H 2.19, N 2.21, H 2.42, Si 2.66, N 2.67", "next_site_eV": 2.49, "neighbours_there_Å": "H 2.20, H 2.34, N 2.37, N 2.38, H 2.39, N 2.46, Si 2.53", "guest_moves_Å": 3.0, "film's_largest_move_Å": 1.5, "lesser_sites_passed": 2}, {"top_eV": 2.75, "neighbours_at_the_top_Å": "H 2.11, N 2.12, N 2.23, H 2.32, Si 2.62", "next_site_eV": 1.97, "neighbours_there_Å": "N 1.82, N 2.07, N 2.08, Si 2.43", "guest_moves_Å": 1.3, "film's_largest_move_Å": 2.3, "lesser_sites_passed": 2}, {"top_eV": 3.17, "neighbours_at_the_top_Å": "N 1.80, N 2.04, N 2.25, Si 2.31, C 2.74, C 2.89", "next_site_eV": 2.67, "neighbours_there_Å": "N 1.80, N 2.13, C 2.31, Si 2.31, N 2.33, Si 2.63", "guest_moves_Å": 1.5, "film's_largest_move_Å": 1.4}], "film's_bonds_changed_at_the_end": {"broken": {"Si–N": 1, "Si–C": 1}, "made": {"Si–N": 2}}, "lasting_change_in_the_film_eV": -0.54}}}, "doubts": ["Some of these results are doubtful; see the notes after them."], "notes_on_the_results": {"doubts": ["At the lowest site in cell 1, the guest binds to or undoes a flaw of the cell's own (N with 2 bonds), which may hold some of the charge, and may be rarer in a real film.", "At the lowest site in cell 2, the guest binds to or undoes a flaw of the cell's own (N with 4 bonds, Si with 5 bonds), which may hold some of the charge, and may be rarer in a real film.", "In cell 2 the guest leaves the film damaged, so a lower way probably exists, which may be a collective one."]}, "run_times": ["further relaxations at one charge, in r²SCAN at the searches' cutoff, in our DFT code, 2 runs (133 atoms): 144 to 206 s each on one H100.", "a stretch of the search for hops, in r²SCAN at the searches' cutoff, in our DFT code, 5 runs (133 atoms): 906 to 3,346 s each on one H100.", "searches for saddles and their ends with a learned potential, and not DFT, 4 runs (133 atoms): 594 to 828 s each on one shared H100.", "saddles from proposed paths, in r²SCAN at the searches' cutoff, in our DFT code, 2 runs (133 atoms): 499 to 972 s each on one H100.", "bands that could complete a lower chain, in r²SCAN at the searches' cutoff, in our DFT code, 2 runs (133 atoms): 45 to 201 s each on one H100.", "single points in r²SCAN, with the search for lower states, in our DFT code, 8 runs (132 to 133 atoms): 109 to 751 s each on 8 vCPUs (AMD EPYC 9755).", "single points in r²SCAN, then r²SCAN+rVV10, then PBEsol, with the search for lower states, in our DFT code, 5 runs (133 atoms): 162 to 364 s each on 8 vCPUs (AMD EPYC 9755).", "single points in HSE06, then DD-PBE0, with the search for lower states, in our DFT code, 5 runs (133 atoms): 28 to 36 s each on one H100.", "relaxations of the film with the guest taken out, in r²SCAN at the searches' cutoff, in our DFT code, 2 runs (132 atoms): 326 to 334 s each on 4 vCPUs (AMD EPYC 9755)."]}